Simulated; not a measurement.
{"material": "amorphous SiO₂/largely crystalline HfO₂ with an oxide layer of 75% Zr and 25% Ce", "family": "dipole layers between amorphous silica and largely crystalline hafnia", "design": {"dopant": "Ce", "codopant": "Zr", "share": 75}, "added_cations_1e14_per_cm2": {"Ce": 1.81, "Zr": 5.44}, "method": "Learned potentials made this structure. NEP89 quenched the two films, and PET-MAD relaxed them, and then, with every mass set to 25 u, melted the middle of the stack at 5000 K, held it at 3200 K for 4.5 ps, cooled it to 1400 K in 9 ps and then to 100 K, and relaxed it. r²SCAN at 500 eV (PAW, Γ point, dipole correction) then relaxed it for up to 12 steps, towards 0.12 eV/Å. Atoms tagged 0 stayed where the potentials put them, and those tagged 2 moved as one body. The undoped stacks' and crystalline oxides' values were calculated beforehand in the DFT code, with the same PAW files. A threshold shift is the vacuum step of a blank, which is the same stack with a layer of HfO₂, less this stack's.", "check_against_measurements": "This method missed its check: for six elements, differences between mean shifts were 0.32 V off, where 0.25 was allowed and predicting no change gives 0.44. That supports a large change's direction, and not its size. The other quantities are unchecked. No measured shift was compared for Ce. No measured shift was compared for Zr.", "limits": "There is no silicon channel, gate metal or fixed charge, and the layer was put at the interface by hand. The potentials have no explicit long-range electrostatics. PET-MAD's energies favour large dipoles more than r²SCAN's do, so it probably exaggerates differences between layers. The slab's free faces can set its gap. The melt's height is fixed by an assumed volume for each oxide, which the added thickness mostly repeats.", "note": "This is one small glass. Its step scatters from glass to glass by 0.6 to 1.2 V, depending on the layer, so only the mean of many is a prediction. A state's shares are as the DFT code divides it among the atoms, and another division would give other shares.", "zero_of_the_shifts": "The blank only adds HfO₂ to HfO₂, which should shift nothing, yet its vacuum step lies 0.26 ± 0.05 V from that of the stack with no layer, for an unknown cause. So the zero of these shifts is unsure by about that much, and those from the blank were mostly more negative than the measured ones.", "threshold_shift_of_all_cells_V": {"mean": -0.289, "standard_error": 0.06, "cells": 124, "mean_from_the_stack_with_no_layer": -0.02}, "r2SCAN": {"vacuum_step_hafnia_less_silica_eV": -1.707, "slab_gap_eV": 1.5, "highest_filled_state_shares": {"O": 0.93, "Si": 0.0, "Hf": 0.02, "Zr": 0.03, "Ce": 0.02}, "lowest_empty_state_shares": {"O": 0.05, "Si": 0.0, "Hf": 0.0, "Zr": 0.0, "Ce": 0.95}, "threshold_shift_V": 0.032, "largest_force_left_eV_per_angstrom": 0.108, "dopants": {"Ce": {"effective_coordination_number": 5.7, "oxygen_bond_angstrom": 2.307, "share_of_its_oxygens_on_Si": 0.42, "share_of_its_oxygens_on_Hf": 0.5}, "Zr": {"effective_coordination_number": 5.62, "oxygen_bond_angstrom": 2.093, "share_of_its_oxygens_on_Si": 0.15, "share_of_its_oxygens_on_Hf": 0.77}}, "Si_O_Si_bridges": 44, "oxygens_on_one_Si": 8, "O_O_bonds": 0}, "structure_from_the_learned_potentials": {"cell_angstrom": [10.5, 10.5, 30.0], "elements": "O O O Si O O O Si Si Si O O O O Si O O O O O O O O O O Si Si O O O Si Si O Si O O Si O O O Si Si Si O Si O O Si O O O O O O O O Si O Si O O Si Si O Si O Si Si O Si O O O Hf O O Hf O O Hf O O O Hf O O Hf Hf Hf O O Hf Hf O O O Hf Hf O O O O O O O Hf O Hf Hf Hf O O O O O O O Hf O O Hf O O Hf O Hf O O O Hf Hf O Hf O O O O O O O O Hf Hf O O Zr O O O Zr O Zr O O O O Zr O O Zr O Zr O O Ce O Ce O", "tags": "100111011010110110000010100110101110001000001010011100100010110000110111221221111112122221112211212222122111121212221111221121111111212112222121111111111111111111111111", "positions_angstrom": [[8.585, 1.787, 10.336], [8.244, 7.063, 5.45], [1.873, 1.411, 7.27], [3.148, 0.635, 13.92], [1.551, 4.098, 12.318], [2.174, 5.992, 10.4], [1.326, 9.439, 7.539], [6.562, 6.67, 10.698], [10.102, 2.593, 10.0], [7.905, 9.722, 8.746], [7.493, 3.204, 12.314], [9.821, 8.393, 6.729], [6.644, 5.516, 11.807], [1.225, 9.326, 16.62], [4.308, 3.884, 6.659], [3.586, 7.435, 14.762], [6.064, 3.048, 10.081], [9.495, 9.501, 9.076], [7.973, 9.884, 5.535], [5.726, 4.216, 5.936], [7.394, 2.097, 5.803], [3.8, 10.243, 7.764], [8.809, 1.675, 15.655], [7.485, 3.846, 7.852], [7.32, 6.042, 9.39], [7.238, 3.66, 6.239], [0.405, 1.994, 7.019], [2.627, 9.627, 13.667], [6.358, 4.83, 14.212], [1.698, 5.361, 8.006], [4.049, 8.412, 11.019], [2.68, 9.256, 8.386], [3.564, 3.865, 10.72], [2.029, 4.419, 10.774], [0.26, 1.934, 11.393], [7.784, 0.582, 7.865], [1.443, 4.853, 6.475], [3.001, 4.612, 5.964], [2.605, 0.971, 15.452], [8.394, 4.509, 5.461], [8.338, 4.94, 8.71], [3.43, 1.327, 7.659], [1.965, 6.646, 8.945], [0.536, 7.417, 9.002], [6.755, 9.436, 11.525], [4.382, 4.26, 8.263], [8.836, 4.067, 10.024], [0.031, 8.687, 8.131], [7.431, 8.528, 7.707], [8.267, 8.693, 15.662], [3.005, 9.297, 10.055], [5.125, 9.427, 11.718], [0.649, 3.451, 6.382], [0.347, 5.81, 5.672], [6.98, 9.989, 10.012], [4.195, 2.248, 6.572], [9.213, 5.822, 5.987], [9.158, 5.789, 7.614], [7.421, 4.71, 13.013], [9.852, 1.128, 6.139], [3.158, 7.657, 12.155], [1.151, 2.488, 12.625], [8.248, 0.815, 6.311], [3.086, 7.684, 8.326], [8.273, 8.459, 6.292], [10.147, 2.132, 8.414], [2.553, 8.01, 13.616], [4.52, 3.277, 9.569], [3.798, 1.894, 9.131], [7.55, 2.931, 10.734], [1.048, 7.47, 14.035], [5.042, 7.232, 10.365], [9.218, 1.036, 22.274], [5.295, 9.873, 22.974], [2.31, 8.275, 18.656], [4.021, 2.73, 24.172], [5.494, 6.194, 22.662], [6.33, 2.182, 16.999], [9.581, 7.813, 21.855], [10.235, 5.713, 17.844], [4.765, 0.938, 18.623], [1.984, 0.745, 18.498], [3.114, 4.753, 15.189], [2.914, 7.756, 23.918], [7.222, 9.349, 20.976], [1.126, 4.406, 22.479], [5.388, 2.66, 22.632], [7.848, 0.994, 23.81], [0.457, 6.402, 22.462], [9.481, 6.064, 15.939], [6.449, 4.655, 19.357], [6.314, 0.378, 20.03], [2.674, 4.409, 23.781], [3.475, 9.711, 24.367], [9.054, 3.82, 21.894], [7.288, 6.811, 21.616], [0.056, 2.604, 22.739], [3.134, 0.95, 20.108], [6.094, 8.142, 23.464], [6.943, 5.981, 24.159], [3.881, 4.313, 22.136], [6.409, 4.379, 22.255], [6.566, 0.038, 15.714], [8.808, 9.514, 23.772], [1.22, 8.351, 23.009], [4.716, 0.965, 16.319], [7.419, 2.166, 19.596], [6.65, 8.886, 16.894], [2.415, 4.457, 20.473], [8.069, 7.615, 23.333], [2.473, 1.58, 12.792], [9.217, 2.663, 24.291], [4.995, 2.272, 20.567], [1.543, 2.739, 24.344], [1.645, 6.165, 24.223], [1.198, 0.747, 22.803], [4.621, 6.786, 20.058], [8.4, 7.991, 20.03], [9.795, 9.614, 20.221], [4.525, 9.436, 16.831], [10.306, 9.844, 22.21], [3.948, 7.783, 22.26], [10.173, 10.075, 14.734], [5.278, 3.013, 18.555], [6.232, 0.05, 24.55], [2.696, 4.427, 17.131], [7.302, 10.328, 18.33], [1.931, 2.541, 20.792], [1.899, 6.461, 21.005], [3.205, 8.131, 20.409], [8.225, 4.145, 19.982], [1.247, 6.639, 16.597], [7.98, 4.307, 23.657], [4.557, 9.779, 20.565], [6.512, 0.932, 22.245], [9.054, 3.712, 18.226], [5.369, 4.61, 16.995], [6.742, 2.746, 24.14], [9.373, 6.039, 23.669], [3.898, 0.934, 22.296], [4.099, 6.022, 24.181], [0.737, 9.689, 18.749], [2.774, 1.13, 23.942], [3.782, 4.315, 19.085], [5.896, 7.1, 16.382], [4.927, 5.631, 15.315], [1.853, 9.817, 20.656], [9.943, 0.606, 17.787], [1.305, 4.85, 18.804], [2.916, 8.082, 16.703], [6.977, 7.66, 18.608], [8.213, 0.023, 14.551], [3.692, 2.659, 17.134], [4.681, 0.912, 14.25], [9.897, 7.888, 18.084], [9.167, 5.932, 19.687], [8.203, 1.72, 17.648], [8.956, 5.079, 13.384], [3.654, 6.345, 17.386], [10.277, 8.136, 15.789], [0.779, 3.9, 16.434], [5.521, 6.195, 18.37], [0.399, 2.649, 14.041], [7.509, 10.214, 12.697], [0.32, 4.997, 14.553], [0.891, 3.715, 9.865], [0.564, 1.309, 16.013], [7.342, 7.915, 11.392]]}, "structure_after_r2SCAN": {"cell_angstrom": [10.5, 10.5, 30.0], "elements": "O O O Si O O O Si Si Si O O O O Si O O O O O O O O O O Si Si O O O Si Si O Si O O Si O O O Si Si Si O Si O O Si O O O O O O O O Si O Si O O Si Si O Si O Si Si O Si O O O Hf O O Hf O O Hf O O O Hf O O Hf Hf Hf O O Hf Hf O O O Hf Hf O O O O O O O Hf O Hf Hf Hf O O O O O O O Hf O O Hf O O Hf O Hf O O O Hf Hf O Hf O O O O O O O O Hf Hf O O Zr O O O Zr O Zr O O O O Zr O O Zr O Zr O O Ce O Ce O", "tags": "100111011010110110000010100110101110001000001010011100100010110000110111221221111112122221112211212222122111121212221111221121111111212112222121111111111111111111111111", "positions_angstrom": [[8.542, 1.794, 10.312], [8.244, 7.063, 5.45], [1.873, 1.411, 7.27], [3.045, 0.696, 13.874], [1.49, 4.151, 12.299], [2.166, 5.998, 10.398], [1.326, 9.439, 7.539], [6.524, 6.673, 10.675], [10.061, 2.614, 9.986], [7.905, 9.722, 8.746], [7.408, 3.192, 12.313], [9.821, 8.393, 6.729], [6.572, 5.504, 11.768], [1.041, 9.454, 16.56], [4.308, 3.884, 6.659], [3.448, 7.553, 14.721], [6.039, 3.06, 10.068], [9.495, 9.501, 9.076], [7.973, 9.884, 5.535], [5.726, 4.216, 5.936], [7.394, 2.097, 5.803], [3.8, 10.243, 7.764], [8.67, 1.816, 15.616], [7.485, 3.846, 7.852], [7.312, 6.047, 9.385], [7.238, 3.66, 6.239], [0.405, 1.994, 7.019], [2.479, 9.714, 13.578], [6.191, 4.848, 14.172], [1.698, 5.361, 8.006], [4.006, 8.417, 11.006], [2.68, 9.256, 8.386], [3.533, 3.867, 10.719], [2.002, 4.428, 10.756], [0.189, 1.981, 11.396], [7.784, 0.582, 7.865], [1.443, 4.853, 6.475], [3.001, 4.612, 5.964], [2.491, 1.01, 15.406], [8.394, 4.509, 5.461], [8.338, 4.94, 8.71], [3.43, 1.327, 7.659], [1.965, 6.646, 8.945], [0.536, 7.417, 9.002], [6.704, 9.435, 11.503], [4.382, 4.26, 8.263], [8.821, 4.068, 10.033], [0.031, 8.687, 8.131], [7.431, 8.528, 7.707], [8.093, 8.819, 15.605], [2.971, 9.307, 10.047], [5.08, 9.422, 11.71], [0.649, 3.451, 6.382], [0.347, 5.81, 5.672], [6.956, 9.977, 9.996], [4.195, 2.248, 6.572], [9.213, 5.822, 5.987], [9.158, 5.789, 7.614], [7.292, 4.702, 13.002], [9.852, 1.128, 6.139], [3.074, 7.694, 12.132], [1.074, 2.558, 12.61], [8.248, 0.815, 6.311], [3.086, 7.684, 8.326], [8.273, 8.459, 6.292], [10.147, 2.132, 8.414], [2.422, 8.096, 13.559], [4.498, 3.282, 9.571], [3.798, 1.894, 9.131], [7.512, 2.929, 10.73], [0.916, 7.575, 13.984], [4.998, 7.234, 10.358], [8.989, 1.176, 22.208], [5.066, 10.012, 22.909], [2.108, 8.403, 18.591], [3.792, 2.87, 24.106], [5.265, 6.333, 22.596], [6.152, 2.339, 16.948], [9.354, 7.959, 21.805], [10.034, 5.844, 17.789], [4.565, 1.068, 18.556], [1.77, 0.88, 18.426], [2.907, 4.897, 15.136], [2.685, 7.895, 23.853], [7.011, 9.479, 20.942], [0.897, 4.546, 22.413], [5.159, 2.8, 22.566], [7.619, 1.133, 23.744], [0.228, 6.542, 22.396], [9.321, 6.185, 15.865], [6.265, 4.786, 19.256], [6.109, 0.514, 19.975], [2.445, 4.549, 23.716], [3.246, 9.85, 24.301], [8.828, 3.957, 21.825], [7.07, 6.936, 21.547], [-0.173, 2.744, 22.673], [2.913, 1.094, 20.041], [5.865, 8.281, 23.398], [6.714, 6.12, 24.094], [3.652, 4.453, 22.071], [6.18, 4.518, 22.189], [6.426, 0.18, 15.724], [8.579, 9.654, 23.707], [0.991, 8.49, 22.943], [4.55, 1.076, 16.285], [7.218, 2.299, 19.542], [6.481, 8.984, 16.845], [2.21, 4.609, 20.412], [7.84, 7.754, 23.268], [2.406, 1.668, 12.757], [8.988, 2.803, 24.226], [4.781, 2.404, 20.496], [1.314, 2.879, 24.278], [1.416, 6.304, 24.157], [0.969, 0.887, 22.738], [4.409, 6.945, 19.967], [8.169, 8.124, 19.994], [9.593, 9.724, 20.154], [4.37, 9.532, 16.791], [10.077, 9.983, 22.145], [3.719, 7.923, 22.195], [10.005, 10.2, 14.697], [5.077, 3.146, 18.494], [6.003, 0.19, 24.484], [2.535, 4.572, 17.09], [7.108, 10.452, 18.294], [1.718, 2.69, 20.715], [1.694, 6.606, 20.961], [2.997, 8.279, 20.345], [8.02, 4.267, 19.907], [1.068, 6.763, 16.541], [7.751, 4.446, 23.592], [4.352, 9.922, 20.512], [6.282, 1.072, 22.18], [8.874, 3.83, 18.166], [5.118, 4.736, 16.923], [6.513, 2.885, 24.074], [9.144, 6.179, 23.604], [3.669, 1.074, 22.23], [3.87, 6.161, 24.115], [0.532, 9.81, 18.689], [2.545, 1.269, 23.877], [3.59, 4.462, 19.038], [5.746, 7.195, 16.305], [4.754, 5.74, 15.229], [1.648, 9.964, 20.585], [9.747, 0.716, 17.733], [1.118, 5.014, 18.74], [2.731, 8.218, 16.648], [6.768, 7.792, 18.56], [8.042, 0.151, 14.523], [3.499, 2.781, 17.076], [4.578, 0.968, 14.203], [9.703, 8.013, 17.983], [8.971, 6.063, 19.627], [8.012, 1.837, 17.591], [8.82, 5.076, 13.394], [3.47, 6.49, 17.32], [10.1, 8.243, 15.732], [0.623, 4.013, 16.376], [5.319, 6.326, 18.3], [0.32, 2.717, 14.02], [7.422, 10.261, 12.663], [0.217, 5.092, 14.525], [0.865, 3.73, 9.85], [0.417, 1.388, 15.971], [7.291, 7.914, 11.394]]}, "run_times": ["melt and quench of 2 cells with the learned potential PET-MAD, 64 runs (168 atoms): 2,177 to 7,781 s each on 4 vCPUs (AMD EPYC, Intel Xeon).", "r²SCAN relaxation, 128 runs (168 atoms): 385 to 3,536 s each on 16 vCPUs (AMD EPYC, Intel Xeon).", "HSE06 single point, 4 runs (168 atoms): 550 to 2,776 s each on 16 vCPUs (AMD EPYC, Intel Xeon)."]}